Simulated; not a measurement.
{"formula": "Hf6MnCo5", "space_group": "Cmmm", "property": "electric field gradients and quadrupole couplings", "method": {"name": "r²SCAN", "program": "dft", "known_error": "In our tests on 74 crystals, none a known magnet or with a U, 83 quadrupole couplings lay typically 10% from the measured ones, but small ones can be far off, and in four salts with nearly degenerate d orbitals Fe's Mössbauer splittings were mostly 1.6 to 3 times too large."}, "notes": ["The gradients are for atoms at rest. Vzz is the tensor's principal value of largest size. A coupling is the size of eQVzz/h, for the isotope's tabulated quadrupole moment Q (Stone, IAEA, INDC(NDS)-0833, 2021). A site's number counts its element's sites in the structure's order.", "Spin–orbit coupling is left out, which can move the gradients at and beside Hf. In our tests it moved some heavy elements' by next to nothing, and Bi's in Bi₂Se₃ by over half.", "The gradients are those of the magnetic state, whose order, uneven filling of the orbitals or slight distortion can give a site a gradient or an asymmetry that the structure's symmetry forbids. Where it makes a site's atoms differ, the largest is given. An NQR line leaves out the hyperfine field of that order, which would split it.", "The remaining notes are on the crystal's structure and ground state.", "r²SCAN puts the magnetic metals Cr, Fe and Co too low in energy beside many of their compounds, so one that has been made can seem unstable, most of all where that element is among its competing phases.", "r²SCAN can give a metal moments that are too large, or that the real one lacks, and can choose the wrong order."], "caution": "Some of these results are doubtful; see the notes after them.", "values": {"sites": {"Hf1": {"Vzz_1e21_V_per_m2": -3.33, "asymmetry": 0.43, "isotope": "177Hf", "quadrupole_coupling_size_MHz": 271, "highest_NQR_line_MHz": 57.0}, "Hf2": {"Vzz_1e21_V_per_m2": -2.33, "asymmetry": 0.23, "isotope": "177Hf", "quadrupole_coupling_size_MHz": 190, "highest_NQR_line_MHz": 40.4}, "Mn": {"Vzz_1e21_V_per_m2": 0.53, "asymmetry": 0.55, "isotope": "55Mn", "quadrupole_coupling_size_MHz": 4.26, "highest_NQR_line_MHz": 1.21}, "Co1": {"Vzz_1e21_V_per_m2": -2.12, "asymmetry": 0.1, "Vzz_axis": "along c", "isotope": "59Co", "quadrupole_coupling_size_MHz": 21.5, "highest_NQR_line_MHz": 4.61}, "Co2": {"Vzz_1e21_V_per_m2": 1.01, "asymmetry": 0.28, "Vzz_axis": "along c", "isotope": "59Co", "quadrupole_coupling_size_MHz": 10.3, "highest_NQR_line_MHz": 2.19}, "Co3": {"Vzz_1e21_V_per_m2": -0.17, "asymmetry": 0.88, "Vzz_axis": "along c", "isotope": "59Co", "quadrupole_coupling_size_MHz": 1.69, "highest_NQR_line_MHz": 0.333}}}, "structure": {"cell": {"a": 4.478, "b": 13.427, "c": 6.306}, "sites": [["Hf", "4k", 0, 0, 0.2467], ["Hf", "8n", 0, 0.3346, 0.2482], ["Mn", "2b", 0.5, 0, 0], ["Co", "2c", 0.5, 0, 0.5], ["Co", "4i", 0, 0.1663, 0], ["Co", "4j", 0, 0.1667, 0.5]], "relaxed_in": "r²SCAN", "starting_structure": "a calculated one from the Alexandria database"}, "ground_state": {"method": "r²SCAN", "program": "dft", "energy_above_hull_meV_per_atom": 28, "magnetic_order": "ferromagnetic"}, "notes_on_the_results": {"notes": ["At Co3, a coarser mesh of k-points changes the gradient by 23%.", "By Löwdin's projections, Co1's d orbitals hold 7.79 electrons, and dxy + dx²−y² − (dxz + dyz)/2 − dz² is −0.01, with z along the axis of Vzz; Co2's d orbitals hold 7.78 electrons, and dxy + dx²−y² − (dxz + dyz)/2 − dz² is 0.00, with z along the axis of Vzz; Co3's d orbitals hold 7.79 electrons, and dxy + dx²−y² − (dxz + dyz)/2 − dz² is 0.00, with z along the axis of Vzz. These counts move charge from anions to cations, so they compare only between sites with like neighbours, and to about 0.03 electron. A positive imbalance makes Vzz more positive, but uneven p orbitals, which aren't counted, often outweigh it.", "At Hf1, Hf2 and Mn, a coarser mesh of k-points may change the gradient by up to a quarter, or by 0.04 × 10²¹ V/m² where it is small.", "Where the asymmetry is near 1, Vzz's sign and axis say little."]}, "run_times": {"this_property": ["r²SCAN single point with electric field gradients, 2 runs (12 atoms, spin-polarised): 85 s (480 k-points) and 2.0 min (960 k-points) on 16 vCPUs (AMD EPYC).", "r²SCAN single point (12 atoms, 480 k-points, spin-polarised): 98 s on 16 vCPUs (Intel Xeon).", "Together these used 80 vCPU-minutes."]}}